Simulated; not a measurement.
{"material": "Al(001) on CaF₂(110) (fluorite structure)", "family": "metal films on oxides and halides", "design": {"metal": "Al(001)", "substrate": "CaF2(110)"}, "interface": "Al(001) on CaF₂(110) (fluorite structure)", "metal_structure": "fcc", "model": "A clean film on a clean face, at 0 K. It is strained to a common cell with at least six of its atoms to a layer, and never to a smaller one or a multiple of that, even where the two lattices match, so it usually meets the face at many different sites. The work of adhesion is the work to part them, or twice the metal's surface energy if that is less. The contact angle follows from it by the Young–Dupré equation.", "method": "r²SCAN+rVV10 with PAW at 450 eV, in the DFT code. The learned potential PET-MAD searched for the face's reconstruction and the film's placing, and DFT relaxed the lowest that it found, with the ceramic's lower half held and the film's outer layers rigid. There is no dipole correction. Each material's crystal and surface energy, and an insulator's band edges, were calculated once beforehand, and aren't among this design's timed runs.", "check_against_measurements": {"summary": "The work of adhesion was compared with published wetting, mostly read at second hand (Harding 1970, Ogino 1973, Li 1992, Gladkikh 2015, and others). Nearly all is of liquid drops, whose works were divided by 0.78, the median ratio of the liquids' measured tensions to the calculated surface energies. On 46 pairs, changes were 0.73 J/m² off, against 0.84 for predicting none, but changes of substrate alone were no better than predicting none, and Fe, Co and Ni on silica came out about 1 J/m² too low. So the least change is supported only for a change of metal. A single contact angle, fitted to all pairs, does better, at 0.60. Pairs that reacted in the laboratory were left out, though some are allowed here, such as Ti on MgO. The angle was not scored, and the height and the barrier are unchecked. Three pairs that were found later, on Y₂O₃ and BaTiO₃, were missed by 0.4 to 0.6 J/m², and leave those figures nearly as they are. Only 16 of the listed crystals were compared, so the rest are unchecked, as are films of Sb, Bi and compounds.", "properties": {"work of adhesion": {"bar": "missed, with an error in a change of 0.73 J/m² where at most 0.45 was allowed, and 73% of signs right where 80% were needed", "least_change_taken_as_resolved": "0.8 J/m²"}}, "failed": {"a work of adhesion's change between two substrates": "an error in a change of 0.68 J/m², against a bar of 0.45 and 0.60 for predicting no change"}}, "work_of_adhesion_J_per_m2": 0.46, "work_to_part_J_per_m2": 0.46, "work_to_part_before_sides_relax_J_per_m2": 1.03, "work_to_part_by_PET_MAD_J_per_m2": 0.44, "given_back_as_sides_relax_J_per_m2": {"film": 0.21, "ceramic": 0.35}, "contact_angle_degrees": 128, "metal_surface_energy_J_per_m2": 1.2, "ceramic_surface_energy_mean_of_both_faces_J_per_m2": 0.86, "first_layer_above_highest_ceramic_atom_angstrom": 2.34, "first_layer_to_nearest_ceramic_atom": {"Al–F": {"least_angstrom": 1.83, "mean_angstrom": 3.09, "film_atoms": 8, "film_atoms_near_the_least": 2, "near_means_within_angstrom": 0.35}, "Al–Ca": {"least_angstrom": 3.36, "mean_angstrom": 3.46, "film_atoms": 8, "film_atoms_near_the_least": 8, "near_means_within_angstrom": 0.35}}, "in_the_top_angstrom_of_a_cell_of_the_bare_face": "2 F and 1 Ca", "area_angstrom2": 62.2, "film_principal_strains": [0.0182, -0.04], "angle_as_laid_between_film_shortest_in_plane_bond_and_face_shortest_repeat_degrees": 0.0, "k_mesh": [5, 2, 1], "electron_barrier_with_HSE06_edges_eV": 3.22, "ceramic_HSE06_gap_on_its_mesh_eV": 9.53, "barrier_range_over_the_middle_atoms_eV": 0.57, "barrier_definition": "The bulk's HSE06 conduction edge, lined up on the electrostatic potential at the slab's middle atoms, less the slab's r²SCAN+rVV10 Fermi level. The range is the span of those atoms' line-ups. That span is between single sites of a thin, relaxed slab, and isn't the mean's error. In 173 test designs the innermost atoms alone moved the mean by at most about 0.25 eV.", "bulk_HSE06_and_r2SCAN_edges_seconds_on_16_CPUs": 4, "structure_relaxed_by_PET_MAD": {"cell_angstrom": [[0.0, 5.416, 0.0], [-11.489, 0.0, 0.0], [0.0, 0.0, 27.936]], "elements": ["F", "F", "F", "F", "F", "F", "Ca", "Ca", "Ca", "F", "F", "F", "F", "F", "F", "Ca", "Ca", "Ca", "F", "F", "F", "F", "F", "F", "Ca", "Ca", "Ca", "F", "F", "F", "F", "F", "F", "Ca", "Ca", "Ca", "F", "F", "F", "F", "F", "F", "Ca", "Ca", "Ca", "Al", "Al", "Al", "Al", "Al", "Al", "Al", "Al", "Al", "Al", "Al", "Al", "Al", "Al", "Al", "Al", "Al", "Al", "Al", "Al", "Al", "Al", "Al", "Al", "Al", "Al", "Al", "Al", "Al", "Al", "Al", "Al"], "positions_angstrom": [[-5.745, 4.127, 5.501], [-1.915, 4.127, 5.501], [-9.575, 4.127, 5.501], [-5.745, 1.294, 5.5], [-1.915, 1.294, 5.5], [-9.575, 1.294, 5.5], [-7.66, 0.002, 5.657], [-3.83, 0.002, 5.657], [-0.0, 0.002, 5.657], [-7.66, 1.362, 7.443], [-3.83, 1.362, 7.443], [-0.0, 1.362, 7.443], [-7.66, 4.058, 7.443], [-3.83, 4.058, 7.443], [-0.0, 4.058, 7.443], [-5.745, 2.71, 7.361], [-1.915, 2.71, 7.361], [-9.574, 2.71, 7.361], [-5.745, 4.062, 9.341], [-1.915, 4.062, 9.341], [-9.574, 4.062, 9.341], [-5.745, 1.354, 9.341], [-1.915, 1.354, 9.341], [-9.574, 1.354, 9.341], [-7.66, 0.0, 9.342], [-3.83, 0.0, 9.342], [0.0, 0.0, 9.342], [-7.83, 1.361, 11.438], [-3.856, 1.345, 11.23], [0.117, 1.343, 11.335], [-7.619, 4.05, 11.244], [-3.684, 4.06, 11.379], [-0.154, 4.046, 11.373], [-5.735, 2.704, 11.281], [-1.926, 2.609, 11.189], [-9.594, 2.818, 11.225], [-5.678, 4.073, 13.159], [-1.928, 4.117, 13.954], [-9.558, 4.399, 13.025], [-5.728, 1.321, 13.154], [-1.947, 1.262, 13.074], [-10.238, 1.665, 14.043], [-7.497, -0.084, 13.153], [-3.884, 0.061, 13.146], [-0.072, 0.002, 13.175], [-10.559, 4.33, 16.399], [-7.6, 4.161, 16.378], [-4.694, 4.159, 16.346], [-13.4, 4.057, 15.825], [-10.308, 7.047, 15.865], [-7.532, 6.863, 16.372], [-4.661, 6.863, 16.336], [-13.234, 6.774, 16.373], [-11.892, 5.53, 18.429], [-9.009, 5.544, 18.379], [-6.123, 5.518, 18.392], [-3.256, 5.501, 18.373], [-11.878, 2.819, 18.323], [-9.04, 2.821, 18.346], [-6.128, 2.811, 18.393], [-3.235, 2.804, 18.357], [-10.444, 4.171, 20.441], [-7.571, 4.171, 20.441], [-4.699, 4.171, 20.441], [-13.316, 4.171, 20.441], [-10.444, 6.879, 20.441], [-7.571, 6.879, 20.441], [-4.699, 6.879, 20.441], [-13.316, 6.879, 20.441], [-11.88, 5.525, 22.436], [-9.008, 5.525, 22.436], [-6.135, 5.525, 22.436], [-3.263, 5.525, 22.436], [-11.88, 2.817, 22.436], [-9.008, 2.817, 22.436], [-6.135, 2.817, 22.436], [-3.263, 2.817, 22.436]]}, "structure_relaxed_by_DFT": {"cell_angstrom": [[0.0, 5.416, 0.0], [-11.489, 0.0, 0.0], [0.0, 0.0, 27.936]], "elements": ["F", "F", "F", "F", "F", "F", "Ca", "Ca", "Ca", "F", "F", "F", "F", "F", "F", "Ca", "Ca", "Ca", "F", "F", "F", "F", "F", "F", "Ca", "Ca", "Ca", "F", "F", "F", "F", "F", "F", "Ca", "Ca", "Ca", "F", "F", "F", "F", "F", "F", "Ca", "Ca", "Ca", "Al", "Al", "Al", "Al", "Al", "Al", "Al", "Al", "Al", "Al", "Al", "Al", "Al", "Al", "Al", "Al", "Al", "Al", "Al", "Al", "Al", "Al", "Al", "Al", "Al", "Al", "Al", "Al", "Al", "Al", "Al", "Al"], "positions_angstrom": [[-5.745, 4.127, 5.501], [-1.915, 4.127, 5.501], [-9.575, 4.127, 5.501], [-5.745, 1.294, 5.5], [-1.915, 1.294, 5.5], [-9.575, 1.294, 5.5], [-7.66, 0.002, 5.657], [-3.83, 0.002, 5.657], [-0.0, 0.002, 5.657], [-7.66, 1.362, 7.443], [-3.83, 1.362, 7.443], [-0.0, 1.362, 7.443], [-7.66, 4.058, 7.443], [-3.83, 4.058, 7.443], [-0.0, 4.058, 7.443], [-5.745, 2.71, 7.361], [-1.915, 2.71, 7.361], [-9.574, 2.71, 7.361], [-5.745, 4.062, 9.341], [-1.915, 4.062, 9.341], [-9.574, 4.062, 9.341], [-5.745, 1.354, 9.341], [-1.915, 1.354, 9.341], [-9.574, 1.354, 9.341], [-7.66, 0.0, 9.342], [-3.83, 0.0, 9.342], [0.0, 0.0, 9.342], [-7.813, 1.356, 11.367], [-3.863, 1.357, 11.186], [0.095, 1.349, 11.262], [-7.617, 4.036, 11.198], [-3.705, 4.067, 11.31], [-0.154, 4.05, 11.317], [-5.74, 2.699, 11.278], [-1.934, 2.625, 11.235], [-9.601, 2.806, 11.288], [-5.695, 4.082, 13.059], [-1.921, 3.948, 13.742], [-9.551, 4.506, 12.86], [-5.736, 1.297, 13.049], [-1.96, 1.145, 12.939], [-10.16, 1.817, 13.726], [-7.5, -0.068, 13.123], [-3.906, 0.03, 13.125], [-0.065, 0.011, 13.138], [-10.598, 4.564, 16.242], [-7.61, 4.163, 16.279], [-4.654, 4.185, 16.259], [-13.392, 3.788, 15.602], [-10.2, 7.345, 15.556], [-7.511, 6.867, 16.262], [-4.566, 6.889, 16.25], [-13.057, 6.558, 16.225], [-11.845, 5.537, 18.387], [-8.982, 5.556, 18.265], [-6.092, 5.531, 18.253], [-3.205, 5.513, 18.254], [-11.836, 2.83, 18.131], [-9.028, 2.833, 18.207], [-6.094, 2.822, 18.237], [-3.162, 2.816, 18.207], [-10.413, 4.179, 20.305], [-7.54, 4.179, 20.305], [-4.668, 4.179, 20.305], [-13.285, 4.179, 20.305], [-10.413, 6.887, 20.305], [-7.54, 6.887, 20.305], [-4.668, 6.887, 20.305], [-13.285, 6.887, 20.305], [-11.849, 5.533, 22.3], [-8.977, 5.533, 22.3], [-6.104, 5.533, 22.3], [-3.232, 5.533, 22.3], [-11.849, 2.825, 22.3], [-8.977, 2.825, 22.3], [-6.104, 2.825, 22.3], [-3.232, 2.825, 22.3]]}, "notes_on_the_results": {"warnings": ["The ceramic's top, from which the height is taken, is at its highest F, and 0.56 Å above the bare face's. Of the atoms in its outer 1 Å, 2 of 6 F have risen by 0.55 to 0.56 Å, 2 of 3 Ca have risen by 0.10 to 0.11 Å and 4 of 6 F have sunk by 0.12 to 0.32 Å. The rest have kept their heights within 0.1 Å."]}, "run_times": ["search of a film's placings with PET-MAD (77 atoms): 76 s on 16 vCPUs (AMD EPYC).", "r²SCAN+rVV10 relaxation of a slab, 5 runs (32 to 77 atoms): 25 to 459 s each on 16 vCPUs (AMD EPYC, Intel Xeon).", "r²SCAN+rVV10 levels of a slab (77 atoms): 28 s on 16 vCPUs (AMD EPYC)."]}